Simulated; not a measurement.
{"formula": "LaNiBi", "space_group": "F-43m", "property": "infrared spectrum", "method": {"name": "r²SCAN, from the harmonic vibrations at Γ and the Born charges", "program": "dft", "known_error": "In our tests of r²SCAN on 200 measured infrared and Raman lines of 41 crystals, half of the frequencies were within 1.6% and nine in ten within 7%, soft ones worst, but no intensity was compared with a measurement."}, "notes": ["By symmetry, the optical modes are 2T2, seen in both Raman and infrared spectra.", "Only a few kinds of bond are examined in naming a mode's motion, so it may also stretch others.", "The lines are at their harmonic, transverse frequencies. Stability away from Γ wasn't calculated. Intensities are areas, averaged over directions and for a mole of the formula as it's written. A relative one has the largest as 100. Only the main shares of the kinetic energy are given.", "The values leave out spin–orbit coupling.", "The remaining notes are on the crystal's structure and ground state.", "Without spin–orbit coupling, the gap in r²SCAN of a compound of Pb, Bi or Po can be far wider than the real one, as it is in PbTe and Bi₂Te₃.", "With spin–orbit coupling a gap in r²SCAN is usually too narrow, so it needn't be nearer the real one than the gap without."], "caution": "The crystal's structure or ground state is in some doubt; see the notes after the results.", "values": {"infrared_active_lines": 2, "strongest_line_cm-1": 139, "its_intensity_km_per_mol": 139, "total_intensity_km_per_mol": 230, "highest_polar_longitudinal_frequency_cm-1": 145, "lines": [{"frequency_cm-1": 108, "symmetry": "T2", "relative_intensity": 65, "raman_active": true, "kinetic_energy": "Ni 79%, Bi 21%", "motion": "stretches Ni–Bi"}, {"frequency_cm-1": 139, "symmetry": "T2", "relative_intensity": 100, "raman_active": true, "kinetic_energy": "La 66%, Bi 28%"}]}, "structure": {"cell": {"a": 6.705}, "sites": [["La", "4a", 0, 0, 0], ["Ni", "4c", 0.25, 0.25, 0.25], ["Bi", "4b", 0.5, 0.5, 0.5]], "relaxed_in": "r²SCAN", "starting_structure": "a calculated one from the Open Quantum Materials Database"}, "ground_state": {"method": "r²SCAN", "program": "dft", "energy_above_hull_meV_per_atom": 115, "magnetic_order": "none"}, "notes_on_the_results": {"notes": ["The Born charges, as means over directions and each element's atoms, are 2.12 for La, −1.63 for Ni and −0.49 for Bi. A flat surface's strongest phonon polariton, at which the permittivity is −1, lies at 144 cm⁻¹.", "The remaining notes are on the crystal's structure and ground state.", "Learned potentials relaxed some other structures of this formula and put them higher, and DFT didn't calculate them, so one may still be lower."]}, "run_times": {"this_property": ["r²SCAN DFPT Γ-point phonons, permittivity and Born charges with their ground state (3 atoms, 7×7×7 k-mesh, further k-points of its own for the field's response): 52 s on 4 vCPUs (Intel Xeon)."]}}